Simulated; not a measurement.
{"series": "the step H in the O vacancy + H on a nearby anion → the vacancy + H₂, in a cell of charge +2, at the O vacancy of amorphous HfO₂ in a stack of amorphous HfO₂ on amorphous In₂O₃, by its depth at interface 1, amorphous In₂O₃ under amorphous HfO₂", "what_changes": "its depth, and with it the local bonds and strain, which differ from site to site", "about": "These values are gathered from the members' own records, and the series may have further members that aren't given here. A pair of members is compared in the methods that have both. The methods disagree on it if two put it in opposite orders, each by more than any stated margin, and it's otherwise too close to tell if one is within that margin. Signs are counted likewise. A percentage is null where the mean size is within the margin. Agreement between methods doesn't show that they're right.", "quantities": [{"quantity": "the barrier from the start, in eV", "methods_and_checks": ["Plane-wave PAW DFT, with waves that fade out about a cutoff of 510 eV and end at 561, the one k-point (¼, ¼, ¼) and 0.01 eV of Gaussian smearing. A learned potential proposed each route, and r²SCAN and HSE06 each relaxed its ends and its elastic band, unless a member's note says otherwise. The other hybrids are single points on HSE06's path, and the other functionals on r²SCAN's. Each member has its own lowest route, so the partner atoms can differ, as well as what the series changes. A route has a start and an end. Each is this route's own local minimum, with the reactants or the products side by side, and their lowest form can lie well under it. Against 10 measured activation energies of H₂'s reaction with dangling bonds and of the H's loss, with zero-point terms, HSE06 was 0.35 eV off on average (16% of their size). That missed our marks, but beat predicting no change between like cases. The others' mean misses were: HISS 0.36 eV (17%), r²SCAN 0.39 eV (18%). At the Si and Ge of a channel, its barriers counted from H₂ in the gas were on average 0.33 eV too low (21%), and its energies to free an H atom 0.48 eV too high (18%). Some of the measured barriers count from H₂ dissolved in the oxide, which could move that first error by 0.1 eV (6%) either way. Those are all in Si, SiGe, SiC or SiO₂, and no other material's, passivant's or step's energy was checked."], "members": [{"member": "at a depth of 0.0 Å (O113, which was bonded to three Hf and one In)", "note": "The two functionals' paths differ, so only the values on HSE06's are given here. In r²SCAN the program warned that an end may lie above its minimum, which would make the barrier from it too low. In r²SCAN an atom over 5 Å away moves by over 0.4 Å between the ends, so the energies may include a change in the stack itself. The two paths differ in whether In2–O79, In8–O239, In17–O126, In8–O115, Hf139–H252, In8–O64, In13–O174, In17–O57, In38–O126 and In38–O225 change, so some of the functionals' spread may come from that. HSE06's start relaxed to another structure than r²SCAN's, with an atom over 0.7 Å away, so their reaction energies and the barriers from there can't be compared.", "HSE06": 1.15, "HISS": 1.23}, {"member": "at a depth of 2.0 Å (O224, which was bonded to three Hf and one In)", "note": "In HSE06 and r²SCAN the end's H₂ is stretched, so it is bound to the site and not free. In HSE06 and r²SCAN the end lies under 0.03 eV below the top, and so is hardly a minimum.", "HSE06": 1.03, "HISS": 1.14, "r²SCAN": 0.88}, {"member": "at a depth of 5.4 Å (O219, which was bonded to two Hf)", "note": "In HSE06 the program warned that an end may lie above its minimum, which would make the barrier from it too low. In HSE06 and r²SCAN an atom over 5 Å away moves by over 0.4 Å between the ends, so the energies may include a change in the stack itself. In HSE06 the path passes a well of at least 0.23 eV, so it is more than one step, and only one of its tops was climbed. The two paths differ in whether In38–O126 changes, so some of the functionals' spread may come from that.", "HSE06": 1.11, "HISS": 1.33, "r²SCAN": 1.09}], "agreement": {"margin": 0.05, "all methods": {"on_each_member's_sign": {"agree": 3, "disagree": 0}, "on_each_pair's_order": {"agree": 2, "disagree": 0, "too_close_to_tell": 1}}, "HISS against HSE06": {"on_each_member's_sign": {"agree": 3, "disagree": 0}, "on_each_pair's_order": {"agree": 2, "disagree": 0, "too_close_to_tell": 1}, "mean_difference": 0.137, "mean_absolute_difference_as_percent_of_the_mean_size": 12.5, "mean_absolute_difference_in_changes_between_members_as_percent_of_their_mean_size": 116.7}, "r²SCAN against HSE06": {"on_each_member's_sign": {"agree": 2, "disagree": 0}, "on_each_pair's_order": {"agree": 1, "disagree": 0}, "mean_difference": -0.085, "mean_absolute_difference_as_percent_of_the_mean_size": 7.9, "mean_absolute_difference_in_changes_between_members_as_percent_of_their_mean_size": 162.5}}}, {"quantity": "the reverse barrier, in eV", "methods_and_checks": ["Plane-wave PAW DFT, with waves that fade out about a cutoff of 510 eV and end at 561, the one k-point (¼, ¼, ¼) and 0.01 eV of Gaussian smearing. A learned potential proposed each route, and r²SCAN and HSE06 each relaxed its ends and its elastic band, unless a member's note says otherwise. The other hybrids are single points on HSE06's path, and the other functionals on r²SCAN's. Each member has its own lowest route, so the partner atoms can differ, as well as what the series changes. A route has a start and an end. Each is this route's own local minimum, with the reactants or the products side by side, and their lowest form can lie well under it. Against 10 measured activation energies of H₂'s reaction with dangling bonds and of the H's loss, with zero-point terms, HSE06 was 0.35 eV off on average (16% of their size). That missed our marks, but beat predicting no change between like cases. The others' mean misses were: HISS 0.36 eV (17%), r²SCAN 0.39 eV (18%). At the Si and Ge of a channel, its barriers counted from H₂ in the gas were on average 0.33 eV too low (21%), and its energies to free an H atom 0.48 eV too high (18%). Some of the measured barriers count from H₂ dissolved in the oxide, which could move that first error by 0.1 eV (6%) either way. Those are all in Si, SiGe, SiC or SiO₂, and no other material's, passivant's or step's energy was checked."], "members": [{"member": "at a depth of 0.0 Å (O113, which was bonded to three Hf and one In)", "note": "In r²SCAN the program warned that an end may lie above its minimum, which would make the barrier from it too low. In r²SCAN an atom over 5 Å away moves by over 0.4 Å between the ends, so the energies may include a change in the stack itself. The two paths differ in whether In2–O79, In8–O239, In17–O126, In8–O115, Hf139–H252, In8–O64, In13–O174, In17–O57, In38–O126 and In38–O225 change, so some of the functionals' spread may come from that. HSE06's start relaxed to another structure than r²SCAN's, with an atom over 0.7 Å away, so their reaction energies and the barriers from there can't be compared.", "HSE06": 0.18, "HISS": 0.17, "r²SCAN": 0.22}, {"member": "at a depth of 2.0 Å (O224, which was bonded to three Hf and one In)", "note": "In HSE06 and r²SCAN the end's H₂ is stretched, so it is bound to the site and not free. In HSE06 and r²SCAN the end lies under 0.03 eV below the top, and so is hardly a minimum.", "HSE06": 0.01, "HISS": 0.03, "r²SCAN": 0.01}, {"member": "at a depth of 5.4 Å (O219, which was bonded to two Hf)", "note": "In HSE06 the program warned that an end may lie above its minimum, which would make the barrier from it too low. In HSE06 and r²SCAN an atom over 5 Å away moves by over 0.4 Å between the ends, so the energies may include a change in the stack itself. In HSE06 the path passes a well of at least 0.23 eV, so it is more than one step, and only one of its tops was climbed. The two paths differ in whether In38–O126 changes, so some of the functionals' spread may come from that.", "HSE06": 0.34, "HISS": 0.33, "r²SCAN": 0.55}], "agreement": {"margin": 0.05, "all methods": {"on_each_member's_sign": {"agree": 2, "disagree": 0, "too_close_to_tell": 1}, "on_each_pair's_order": {"agree": 3, "disagree": 0}}, "HISS against HSE06": {"on_each_member's_sign": {"agree": 2, "disagree": 0, "too_close_to_tell": 1}, "on_each_pair's_order": {"agree": 3, "disagree": 0}, "mean_difference": 0.0, "mean_absolute_difference_as_percent_of_the_mean_size": 7.5, "mean_absolute_difference_in_changes_between_members_as_percent_of_their_mean_size": 9.1}, "r²SCAN against HSE06": {"on_each_member's_sign": {"agree": 2, "disagree": 0, "too_close_to_tell": 1}, "on_each_pair's_order": {"agree": 3, "disagree": 0}, "mean_difference": 0.0833, "mean_absolute_difference_as_percent_of_the_mean_size": 47.2, "mean_absolute_difference_in_changes_between_members_as_percent_of_their_mean_size": 63.6}}}, {"quantity": "the reaction energy, in eV", "methods_and_checks": ["Plane-wave PAW DFT, with waves that fade out about a cutoff of 510 eV and end at 561, the one k-point (¼, ¼, ¼) and 0.01 eV of Gaussian smearing. A learned potential proposed each route, and r²SCAN and HSE06 each relaxed its ends and its elastic band, unless a member's note says otherwise. The other hybrids are single points on HSE06's path, and the other functionals on r²SCAN's. Each member has its own lowest route, so the partner atoms can differ, as well as what the series changes. A route has a start and an end. Each is this route's own local minimum, with the reactants or the products side by side, and their lowest form can lie well under it. Against 10 measured activation energies of H₂'s reaction with dangling bonds and of the H's loss, with zero-point terms, HSE06 was 0.35 eV off on average (16% of their size). That missed our marks, but beat predicting no change between like cases. The others' mean misses were: HISS 0.36 eV (17%), r²SCAN 0.39 eV (18%). At the Si and Ge of a channel, its barriers counted from H₂ in the gas were on average 0.33 eV too low (21%), and its energies to free an H atom 0.48 eV too high (18%). Some of the measured barriers count from H₂ dissolved in the oxide, which could move that first error by 0.1 eV (6%) either way. Those are all in Si, SiGe, SiC or SiO₂, and no other material's, passivant's or step's energy was checked."], "members": [{"member": "at a depth of 0.0 Å (O113, which was bonded to three Hf and one In)", "note": "The two functionals' paths differ, so only the values on HSE06's are given here. In r²SCAN the program warned that an end may lie above its minimum, which would make the barrier from it too low. In r²SCAN an atom over 5 Å away moves by over 0.4 Å between the ends, so the energies may include a change in the stack itself. The two paths differ in whether In2–O79, In8–O239, In17–O126, In8–O115, Hf139–H252, In8–O64, In13–O174, In17–O57, In38–O126 and In38–O225 change, so some of the functionals' spread may come from that. HSE06's start relaxed to another structure than r²SCAN's, with an atom over 0.7 Å away, so their reaction energies and the barriers from there can't be compared.", "HSE06": 0.97, "HISS": 1.06}, {"member": "at a depth of 2.0 Å (O224, which was bonded to three Hf and one In)", "note": "In HSE06 and r²SCAN the end's H₂ is stretched, so it is bound to the site and not free. In HSE06 and r²SCAN the end lies under 0.03 eV below the top, and so is hardly a minimum.", "HSE06": 1.02, "HISS": 1.11, "r²SCAN": 0.87}, {"member": "at a depth of 5.4 Å (O219, which was bonded to two Hf)", "note": "In HSE06 the program warned that an end may lie above its minimum, which would make the barrier from it too low. In HSE06 and r²SCAN an atom over 5 Å away moves by over 0.4 Å between the ends, so the energies may include a change in the stack itself. In HSE06 the path passes a well of at least 0.23 eV, so it is more than one step, and only one of its tops was climbed. The two paths differ in whether In38–O126 changes, so some of the functionals' spread may come from that.", "HSE06": 0.77, "HISS": 1.0, "r²SCAN": 0.54}], "agreement": {"margin": 0.05, "all methods": {"on_each_member's_sign": {"agree": 3, "disagree": 0}, "on_each_pair's_order": {"agree": 2, "disagree": 0, "too_close_to_tell": 1}}, "HISS against HSE06": {"on_each_member's_sign": {"agree": 3, "disagree": 0}, "on_each_pair's_order": {"agree": 2, "disagree": 0, "too_close_to_tell": 1}, "mean_difference": 0.137, "mean_absolute_difference_as_percent_of_the_mean_size": 14.9, "mean_absolute_difference_in_changes_between_members_as_percent_of_their_mean_size": 56.0}, "r²SCAN against HSE06": {"on_each_member's_sign": {"agree": 2, "disagree": 0}, "on_each_pair's_order": {"agree": 1, "disagree": 0}, "mean_difference": -0.19, "mean_absolute_difference_as_percent_of_the_mean_size": 21.2, "mean_absolute_difference_in_changes_between_members_as_percent_of_their_mean_size": 32.0}}}]}